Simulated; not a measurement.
{"property": "XPS core-level shifts at a defect", "host": "Hf₀.₅Zr₀.₅O₂ in hafnia's polar orthorhombic form, with Hf and Zr in alternate (001) planes", "formula": "HfZrO4", "space_group": "Pc", "defect": "F on a site of O next to Y on a site of Zr", "symbol": "F_O–Y_Zr(-2)", "charge": -2, "series": ["Core-level shifts of F in Hf₀.₅Zr₀.₅O₂ in hafnia's polar orthorhombic form, with Hf and Zr in alternate (001) planes", "Core-level shifts of Y in Hf₀.₅Zr₀.₅O₂ in hafnia's polar orthorhombic form, with Hf and Zr in alternate (001) planes", "Core-level shifts of the host's atoms around a guest on a site of O next to Y on a site of Zr in Hf₀.₅Zr₀.₅O₂ in hafnia's polar orthorhombic form, with Hf and Zr in alternate (001) planes"], "method": "Every value is calculated by DFT, and not measured, in the plane-wave PAW program VASP 6.6.1. The cell has 144 sites, on a lattice from r²SCAN in our DFT code, with one mean-value k-point, a cutoff of 410 eV and the PAW files F, Hf_sv_GW, O, Y_sv and Zr_sv. The start is the lowest state of this charge in an earlier search of many sites, shapes and spins, in r²SCAN and HSE06. Its relaxation is in the meta-GGA r²SCAN, as a closed shell. That state's bonds, charges and core levels are used to choose at most three atoms, within 5.5 Å of the defect. On that structure, r²SCAN, the screened hybrid HSE06 and the GGA PBEsol give each one's binding energy as the difference of two total energies (ΔSCF), without and with a whole core hole. Its electron leaves the cell, the valence electrons relax, and the atoms and the other core electrons are held. The hole has no spin, and there is no spin–orbit coupling. Such an energy holds a constant of the PAW file, so only its shift is given, from a reference in the same supercell. Our own code aligns each cell with the perfect one by its far atoms' core levels, and takes out the potential of a charged defect's images, as Kumagai and Oba's point charges (Phys. Rev. B 89, 195205) in the crystal's calculated static permittivity. Bader charges are from critic2, with the smooth valence density summed in the whole density's basins, so they can differ from all-electron ones. The warm-ups start from neutral atoms' density, which in a charged cell draws a harmless warning from VASP's mixer (BRMIX).", "definitions": "A positive shift is to a higher binding energy. It's that between two peaks of one sample, with one Fermi level, in the limit of few defects. A defect that moves the Fermi level also moves all the peaks together, which isn't counted. A charged defect's own potential is counted, with no screening by free carriers or by a nearby defect of the other sign. The initial-state part is from the Kohn–Sham core level in the ground state, and the screening part is the rest, which is negative where the electrons screen the hole better than at the reference. The final state is the one that an SCF with a closed shell reached, and there are no satellites, widths or intensities. Few atoms lie beside a dilute defect, so a shift doesn't show that its peak could be seen. A small v is a vacancy.", "lab_check": "This method missed its lab check, whose mark was a mean miss of 25%. On 36 shifts of a host's atom with one or two known bonds changed, r²SCAN's mean miss was 0.63 eV, or 56% of the measured shifts' mean size (59% in HSE06 and 52% in PBEsol). Of the 34 that were measured at 0.3 eV or more, it gave 33 the right sign and 1 almost no shift, but it gave the smaller shift of Si–H in silicon the wrong sign. All are lines of O, C, Si, Ge or As, so no metal's line was checked, and none was measured at a lone defect in a bulk crystal. They are of the same bond at a surface, at an interface or in a film, where its strain, screening and charge differ. Our shift was too large in 13 of the 14 where our defect was charged (mostly O–H), and too small in 15 of the 22 where it was neutral. On 6 shifts between two forms of a guest, mostly in heavily doped or implanted samples, r²SCAN's mean miss was 2.55 eV (89%), with every sign right. Most of that miss is from two shifts in SiO₂ between forms of opposite charge, which it made about 2.5 times too large.", "known_error": "In our tests in r²SCAN, a cell about twice as large moved 35 shifts at 16 charged defects by a mean 0.02 eV (1.5% of their mean size) and at most 0.08, and 12 shifts at 6 neutral ones by a mean 0.04 eV (6%) and at most 0.15, at a deep defect in silicon. A cutoff of 600 eV with harder PAW files for the light elements moved 20 shifts by a mean 0.01 eV (0.7%). Like atoms' core levels in the perfect cells differ by up to 0.04 eV, and mostly by under 0.01, so a shift of under 0.1 eV means little. Searching 61 defects again, with three times the random moves, found a lower state at 7 of their 183 stable charges (4%).", "lines": [{"line": "F 1s", "atom": "F1", "which": "the defect's own F", "neighbours_in_r²SCAN": "1 Hf at 2.10 Å, 1 Y at 2.19 Å, 1 Zr at 2.32 Å and 5 O at 2.46 to 2.69 Å", "Bader_charge_in_r²SCAN_e": -0.83, "against": "the line of F_O(+1) in the same crystal", "shift_eV": {"r²SCAN": -0.81, "HSE06": -0.89, "PBEsol": -0.7}, "agreement_between_methods": "The three methods agree on the sign. They span 0.19 eV, or 24% of their mean size.", "parts_in_r²SCAN_eV": {"initial_state": -0.72, "screening": -0.09}, "alignment_and_images_included_in_r²SCAN_eV": -0.45, "reference_sites_in_r²SCAN": [{"neighbours": "2 Hf at 2.14 to 2.28 Å, 1 Zr at 2.32 Å and 5 O at 2.49 to 2.73 Å", "Bader_charge_e": -0.81}]}, {"line": "Y 3d", "atom": "Y2", "which": "the defect's own Y", "neighbours_in_r²SCAN": "1 F at 2.19 Å and 6 O at 2.21 to 2.41 Å", "Bader_charge_in_r²SCAN_e": 2.23, "against": "the line of Y_Hf(-1) in the same crystal", "shift_eV": {"r²SCAN": -0.25, "HSE06": -0.24, "PBEsol": -0.25}, "agreement_between_methods": "The three methods agree on the sign. They span 0.01 eV, or 4% of their mean size.", "parts_in_r²SCAN_eV": {"initial_state": 0.27, "screening": -0.52}, "alignment_and_images_included_in_r²SCAN_eV": -0.13, "reference_sites_in_r²SCAN": [{"neighbours": "7 O at 2.16 to 2.35 Å", "Bader_charge_e": 2.24}]}, {"line": "Zr 3d", "atom": "Zr9", "which": "the Zr whose bonds the defect changes most, or one of several such, which is on or near a site of its own, 2.3 Å from the nearest part of the defect", "neighbours_in_r²SCAN": "6 O at 2.10 to 2.42 Å and 1 F at 2.32 Å", "Bader_charge_in_r²SCAN_e": 2.23, "against": "the line of Zr in the perfect crystal", "note": "With the hole the lowest empty level lies only 0.17 eV in PBEsol above the highest filled one, at this k-point. So some charge may have fallen towards that hole, or another final state may lie close by, and this shift is less sure.", "shift_eV": {"r²SCAN": -2.09, "HSE06": -2.45, "PBEsol": -1.77}, "agreement_between_methods": "The three methods agree on the sign. They span 0.68 eV, or 32% of their mean size.", "parts_in_r²SCAN_eV": {"initial_state": -1.07, "screening": -1.02}, "alignment_and_images_included_in_r²SCAN_eV": -0.3, "reference_sites_in_r²SCAN": [{"neighbours": "7 O at 2.04 to 2.26 Å", "Bader_charge_e": 2.67}]}], "structure_in_r²SCAN": {"shape": "One F lies 0.51 Å from a 3-fold site of O, with 1 Hf at 2.10 Å, 1 Y at 2.19 Å, 1 Zr at 2.32 Å and 5 O at 2.46 to 2.69 Å. One Y lies on a 7-fold site of Zr, with 1 F at 2.19 Å and 6 O at 2.21 to 2.41 Å. Those two atoms are 2.19 Å apart. The site of O that holds F is of kind 4 of 4, which has 2 Zr at 2.04 to 2.16 Å and 1 Hf at 2.13 Å in the perfect crystal.", "largest_force_eV_per_Å": 0.03, "triplet_above_the_closed_shell_at_this_structure_and_k_point_eV": 0.61, "nearest_and_most_shifted_atoms": {"columns": "atom, x, y and z (Å from the defect's middle), Bader charge (e), and initial-state shift (eV; F 1s, Hf 4f, O 1s, Y 3d and Zr 3d) from its own site in the perfect crystal, or for one of the defect's own atoms from its reference", "rows": ["F1 0.502 -0.748 -0.626 -0.83 -0.72", "Y2 -0.502 0.748 0.626 +2.23 +0.27", "Hf3 -0.190 -2.002 -2.168 +2.65 -0.09", "O4 0.952 1.830 1.884 -1.36 -0.45", "O5 -1.126 -0.251 2.531 -1.35 -0.50", "O6 -2.320 -0.254 -0.243 -1.34 -0.40", "O7 -1.774 2.191 1.865 -1.35 -0.37", "O8 -1.619 2.203 -0.770 -1.36 -0.51", "Zr9 2.030 -1.958 0.640 +2.23 -1.07", "O10 1.129 1.843 -0.766 -1.34 -0.45", "O11 1.558 -0.907 -2.846 -1.32 -0.29", "O12 2.938 -0.222 -0.178 -1.34 -0.40", "O13 1.054 -3.243 -0.810 -1.37 -0.17", "O14 -1.077 -0.265 -2.752 -1.32 -0.24", "Hf15 2.442 0.746 -1.996 +2.65 -0.17", "O16 -1.566 -2.844 -0.814 -1.36 -0.22", "Hf17 -0.144 -1.971 2.975 +2.36 -0.79", "Zr18 -0.473 -4.129 0.551 +2.48 -0.81"]}, "references": {"F_O(+1)": "One F lies on a 3-fold site of O, with 2 Hf at 2.14 to 2.28 Å, 1 Zr at 2.32 Å and 5 O at 2.49 to 2.73 Å. The site of O that holds F is of kind 3 of 4, which has 2 Hf at 2.04 to 2.13 Å and 1 Zr at 2.17 Å in the perfect crystal.", "Y_Hf(-1)": "One Y lies on a 7-fold site of Hf, with 7 O at 2.16 to 2.35 Å."}, "primitive_cell_Å": ["0.0000 5.0511 0.0000", "-0.0077 0.0000 5.0781", "5.2654 0.0000 -0.0080"], "supercell_matrix": [[-2, 1, -1], [1, -2, -1], [-1, -2, 1]], "nearest_image_Å": 12.5}, "run_times": ["r²SCAN relaxation in VASP, with core levels and a triplet's single point, 3 runs (144 atoms): 876 to 1,324 s each on 16 vCPUs (AMD EPYC).", "r²SCAN relaxation of the perfect cell in VASP, with core levels (144 atoms): 748 s on 16 vCPUs (AMD EPYC).", "r²SCAN single point in VASP, and its Bader charges in critic2, 4 runs (144 atoms): 177 to 243 s each on 16 vCPUs (AMD EPYC, Intel Xeon).", "r²SCAN single points without a core hole and with each, in VASP, from a semilocal warm-up, 5 runs (144 atoms): 449 to 1,459 s each on 16 vCPUs (AMD EPYC, Intel Xeon).", "HSE06 single point without a core hole, in VASP, from a semilocal warm-up, 4 runs (144 atoms): 1,034 to 2,183 s each on 16 vCPUs (AMD EPYC, Intel Xeon).", "HSE06 single point with a core hole, in VASP, from a semilocal warm-up, 10 runs (144 atoms): 953 to 2,628 s each on 16 vCPUs (AMD EPYC, Intel Xeon).", "PBEsol single points without a core hole and with each, in VASP, from a semilocal warm-up, 5 runs (144 atoms): 162 to 831 s each on 16 vCPUs (AMD EPYC, Intel Xeon).", "PBEsol single point without a core hole, in VASP, from a semilocal warm-up (144 atoms): 122 s on 16 vCPUs (AMD EPYC)."]}